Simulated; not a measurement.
{"step": "BHOC(CF3)(CHC(CF3)(O))* → BOC(CF3)(CHC(CF3)(O))* + H*", "face": "Ru(0001)", "about": "Part of a network of reactions for the thermal atomic layer deposition of Ru on itself. The slab was cut from the crystal at rev-vdW-DF2's lattice (a = 2.711, c = 4.276 Å), and is 6.4 Å thick, with its lowest 50% of atoms held. In rev-vdW-DF2's tests of this slab with Cl, CO and an adatom, a finer k-mesh than the energies' moved an energy of adsorption by up to 0.01 eV (0.5%), a wider cell (where the site was the same) by 0.01 eV (0.6%), and more held layers by 0.07 eV (3.3%), where the percentages are of those energies' mean size.", "method": "Plane-wave PAW DFT in our DFT code. rev-vdW-DF2 made the structures and vibrations, from starts that learned potentials proposed, and r²SCAN+rVV10, optB88-vdW and RPBE are single points on those structures. optB88-vdW is close kin to rev-vdW-DF2, so their agreement shows little, and RPBE has no dispersion, so it binds large fragments too weakly. A star marks what is adsorbed. Each fragment is alone in its cell on a clean face, where a film that grows is crowded and rough. Energies are electronic, with no zero-point energy unless they say so. The slab is Ru100, with its lowest 50 atoms held, in a cell of 1.59 nm² by 25 Å, with a dipole correction. Its k-mesh is 2×2 shifted for structures and 3×3 shifted for energies, which are extrapolated from a Gaussian smearing of 0.2 eV. Each energy had a search for lower electronic states. rev-vdW-DF2's also tested for a magnet, and the other methods have spin only where it found one. Wavenumbers are with the slab held still, so by the reduced mass the stretch of a bond to one of its atoms is too low, by up to about half where that atom is much the lighter. Reactants and products are each at their lowest found, and apart, from runs that aren't among those timed here. Atoms count as bonded within 1.22 times the sum of their covalent radii plus 0.1 Å, and hollows of different stacking aren't told apart.", "search": "The learned potential PET-MAD began 18 scans and 40 guesses with the bonds half made, and refined the lowest, which it also tried at 24 other places. Another learned potential climbed from 32 copies of the lowest tops. DFT tried 3 of the lowest paths, and a lower one may exist. Moves between sites and conformers are taken to be faster than the step. One calculator jumped between all these structures, which is the likely cause of any warning on its trajectory's energy.", "known_errors": ["Against 15 barriers of small molecules on Ru, Rh, Ir and NiAl, derived from measurements (three are those of functionals that match molecular beams, one of them RPBE), the mean absolute error was 0.41 eV (46% of the mean size) in rev-vdW-DF2, 0.50 (55%) in r²SCAN+rVV10, 0.35 (39%) in optB88-vdW and 0.16 (18%) in RPBE. On average rev-vdW-DF2 put the 7 from the gas 0.56 eV (77%) too low, the 5 splittings on the surface 0.29 eV (31%) too low and the 3 recombinations 0.28 eV (22%) too high. In rev-vdW-DF2, 29 differences between them of over 0.2 eV (0.87 on average) were 58% off, and 86% had the right sign. So rev-vdW-DF2 missed our pass mark (0.2 eV and 25%, with differences under 50% off and 85% right in sign). RPBE met it. Trends between faces are barely tested. No measured case had a halogen, a precursor or a large ligand, or was on Mo or a silicide.", "A random 162 steps were searched again on PET-MAD alone, about three times as hard and from another seed. In rev-vdW-DF2 its top was over 0.1 eV lower (about 14% of a typical barrier) in 24, and that much higher in 11. Only 10 of the lower ones were converged saddles that lead to the products, and those were at most 0.5 eV lower.", "As a test of the program alone, VASP made r²SCAN+rVV10 single points on the same structures for 1099 steps of smaller fragments without spin. Its barriers differed from our DFT code's by a mean 0.004 eV (0.6% of their mean size), and by at most 0.03."], "outcome": "The top is a saddle that was converged on DFT's forces, with a negative curvature along its mode. DFT relaxations from its two sides gave the structures before and after it. Those could stop at 0.05 eV/Å, so either may be a shelf and no true minimum.", "top_above_the_reactants_eV": {"rev-vdW-DF2": 0.2, "r²SCAN+rVV10": 0.13, "optB88-vdW": 0.23, "RPBE": 0.21, "range": "0.10 eV, 52% of their mean size (0.10 eV without RPBE)"}, "reaction_energy_eV": {"rev-vdW-DF2": 0.0, "r²SCAN+rVV10": -0.06, "optB88-vdW": 0.05, "RPBE": 0.04, "range": "0.11 eV, of values near zero (0.11 eV without RPBE)", "signs": "differ"}, "rates": {"about": "By transition-state theory, at kT/h over the highest in free energy of the top and the two sides, with no tunnelling, diffusion or count of equivalent paths. Where two fragments meet, a constant is per site, and is to be multiplied by both coverages. The adsorbate's atoms vibrate harmonically on a rigid slab, with imaginary modes and those under 50 cm⁻¹ raised to that, which understates the entropy of what is loosely bound.", "°C": [200, 300, 400], "forward": {"rev-vdW-DF2_zero_point_change_to_the_top_eV": -0.07, "rev-vdW-DF2_prefactor_over_the_top_at_300_°C_per_s": "1.4e+13", "log10_rate_constant_per_s": {"rev-vdW-DF2": [11.7, 12.0, 12.2], "r²SCAN+rVV10": [12.4, 12.6, 12.7], "optB88-vdW": [11.4, 11.7, 12.0], "RPBE": [11.5, 11.9, 12.1], "range": [1.0, 0.9, 0.7], "range_without_RPBE": [1.0, 0.9, 0.7]}}, "backward": {"rev-vdW-DF2_zero_point_change_to_the_top_eV": -0.02, "rev-vdW-DF2_prefactor_over_the_top_at_300_°C_per_s": "1.2e+13", "log10_rate_constant_per_s": {"rev-vdW-DF2": [11.1, 11.5, 11.8], "r²SCAN+rVV10": [11.2, 11.6, 11.8], "optB88-vdW": [11.3, 11.6, 11.9], "RPBE": [11.4, 11.7, 12.0], "range": [0.3, 0.2, 0.2], "range_without_RPBE": [0.2, 0.1, 0.1]}}}, "in_rev-vdW-DF2": {"apart": {"BHOC(CF3)(CHC(CF3)(O))*": "B to 3 Ru; H to 1 Ru; C to 1 Ru (×3); O to 2 Ru", "BOC(CF3)(CHC(CF3)(O))*": "B to 3 Ru; C to 1 Ru (×2); C to 2 Ru; O to 2 Ru", "H*": "H to 3 Ru"}, "along_the_path": {"before": {"eV_against_the_top_on_the_structures_mesh": -0.01, "parting_B1–H2_Å": 1.5, "bonded": "B to 3 Ru; H to 1 Ru; C to 1 Ru (×2); C to 2 Ru; O to 2 Ru"}, "top": {"eV_against_the_top_on_the_structures_mesh": 0.0, "parting_B1–H2_Å": 1.81, "bonded": "B to 3 Ru; H to 1 Ru; C to 1 Ru (×2); C to 2 Ru; O to 2 Ru"}, "after": {"eV_against_the_top_on_the_structures_mesh": -0.21, "parting_B1–H2_Å": 3.03, "bonded": "B to 3 Ru; H to 3 Ru; C to 1 Ru (×2); C to 2 Ru; O to 2 Ru"}}, "at_the_top": {"bonds_to_the_slab_Å": {"B1–Ru(s)": [2.03, 2.18, 2.27], "H2–Ru(s)": [1.64], "C4–Ru(s)": [2.16], "C5–Ru(s)": [2.44, 2.52], "C7–Ru(s)": [2.14], "O8–Ru(s)": [2.2, 2.2]}, "own_bonds_Å": {"B1–O3": 1.38, "O3–C4": 1.45, "C4–C5": 1.46, "C5–C7": 1.47, "C7–O8": 1.39, "C7–C9": 1.53, "C9–F10": 1.35, "C9–F11": 1.35, "C9–F12": 1.37, "C4–C13": 1.53, "C13–F14": 1.38, "C13–F15": 1.35, "C13–F16": 1.34}, "bader_charge_e": -1.01, "bader_charges_e": {"B1": 0.89, "O3": -1.26, "C4": 0.33, "C5": -0.11, "C7": 0.44, "O8": -0.96, "C9": 1.73, "F10": -0.64, "F11": -0.61, "F12": -0.64, "C13": 1.75, "F14": -0.63, "F15": -0.61, "F16": -0.64}, "work_function_eV": {"clean": 5.29, "with_it": 5.47}, "d_band_centre_of_the_bonded_atoms_when_clean_eV": -1.46, "largest_move_of_a_slab_atom_Å": 0.18, "wavenumbers_cm-1": "256i 45 50 55 65 78 91 111 163 179 221 230 258 269 322 329 352 362 383 402 425 438 467 485 511 538 556 593 647 674 711 742 771 878 930 971 1005 1044 1083 1098 1134 1172 1184 1214 1260 1358 1896 3037", "structure_Å": "B1 0.00 0.00 1.49; H2 -0.02 1.80 1.67; O3 0.42 -0.41 2.73; C4 1.35 -1.43 2.28; C5 2.72 -0.95 2.17; H6 2.84 0.07 2.56; C7 3.98 -1.68 2.02; O8 4.01 -3.04 1.76; C9 5.04 -1.27 3.04; F10 5.07 0.07 3.25; F11 4.80 -1.86 4.24; F12 6.30 -1.65 2.67; C13 0.97 -2.68 3.06; F14 -0.25 -3.17 2.64; F15 0.83 -2.38 4.37; F16 1.84 -3.70 2.98; Ru(s) -1.45 -0.99 0.05; Ru(s) 1.35 -1.06 0.15; Ru(s) -0.05 1.45 0.07; Ru(s) 4.05 -0.91 0.03; Ru(s) 2.73 -3.36 0.00; Ru(s) 5.35 -3.33 0.04"}}, "notes": ["Whatever has over nine atoms other than H is in a wider cell than the rest. Each energy is taken against its own cell's clean slab."], "run_times": ["a search for a fragment's poses with the learned potential PET-MAD (116 atoms): 1,495 s on 16 vCPUs (Intel Xeon).", "a search for a step's saddles with the learned potential PET-MAD (116 atoms): 793 s on 16 vCPUs (Intel Xeon).", "rev-vdW-DF2 search for a saddle and its ends in our DFT code, with the learned potential PET-MAD choosing the steps (116 atoms): 1,845 s on 16 vCPUs (AMD EPYC).", "rev-vdW-DF2 relaxation of a slab in our DFT code (100 atoms): 82 s on 16 vCPUs (AMD EPYC).", "rev-vdW-DF2 single point on a slab in our DFT code, with a search for lower electronic states, 2 runs (100 atoms): 47 to 779 s each on 16 vCPUs (AMD EPYC).", "r²SCAN+rVV10 single point on a slab in our DFT code, with a search for lower electronic states, 2 runs (100 to 116 atoms): 266 to 346 s each on 16 vCPUs (AMD EPYC).", "optB88-vdW single point on a slab in our DFT code, with a search for lower electronic states, 2 runs (100 to 116 atoms): 78 to 102 s each on 16 vCPUs (AMD EPYC).", "RPBE single point on a slab in our DFT code, with a search for lower electronic states, 2 runs (100 to 116 atoms): 54 to 96 s each on 16 vCPUs (AMD EPYC).", "searches for saddles and their ends with a learned potential, and not DFT (116 atoms): 24 s on one shared H100.", "a run of our DFT code that needed more memory (116 atoms): 2,237 s on 16 vCPUs (Intel Xeon).", "rev-vdW-DF2 single point on a slab in our DFT code, with a search for lower electronic states (116 atoms): 394 s on 32 vCPUs (AMD EPYC).", "rev-vdW-DF2 force constants of an adsorbate by finite differences in our DFT code, 3 runs (116 atoms): 1,033 to 1,394 s each on 16 vCPUs (AMD EPYC)."]}